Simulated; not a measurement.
{"series": "F (in place of Cu) paired with another guest in Cu", "what_changes": "the other guest", "about": "These values are gathered from the members' own records, and the series may have further members that aren't given here. A pair of members is compared in the methods that have both. The methods disagree on it if two put it in opposite orders, each by more than any stated margin, and it's otherwise too close to tell if one is within that margin. Signs are counted likewise. A percentage is null where the mean size is within the margin. Agreement between methods doesn't show that they're right.", "quantities": [{"quantity": "the greatest binding energy among the forms calculated, positive where the two attract, in eV", "methods_and_checks": ["Plane-wave PAW DFT in VASP 6.6.1, at 0 K and with no zero-point energy, in one periodic supercell of the ideal crystal. The learned potential PET-MAD proposed starts, and r²SCAN relaxed them. PBEsol and RPBE are single points on those structures, scaled to each one's own volume, and might themselves prefer others. All three share r²SCAN's corrections for a denser k-mesh and for elastic images. Against five measured pairs of substitutional metals in Cu and Ag, r²SCAN's mean error is 0.03 eV (29%), and it missed our mark on their differences, so close members may be out of order. It binds six measured pairs with interstitial guests in Nb and Ta 8 to 80% too weakly, which met our mark for two interstitials, and missed it for an interstitial with a substitutional guest. Compounds haven't been checked. In three tests in Al and Cu, a larger cell moved r²SCAN's values by 0.001 to 0.08 eV (2 to 60%)."], "members": [{"member": "Ag (in place of Cu)", "note": "r²SCAN's are 2.82 Å apart.", "r²SCAN": 0.191, "PBEsol": 0.159, "RPBE": 0.146}, {"member": "Al (in place of Cu)", "note": "r²SCAN's are 1.80 Å apart.", "r²SCAN": 0.453, "PBEsol": 0.445, "RPBE": 0.49}, {"member": "B (between the sites)", "note": "r²SCAN's are 1.42 Å apart. Its own record lists doubts.", "r²SCAN": 0.991, "PBEsol": 1.094, "RPBE": 0.829}, {"member": "C (between the sites)", "note": "r²SCAN's are 3.44 Å apart.", "r²SCAN": 0.24, "PBEsol": 0.209, "RPBE": 0.193}, {"member": "Cl (in place of Cu)", "note": "r²SCAN's are 2.67 Å apart. Its own record lists doubts.", "r²SCAN": 0.825, "PBEsol": 0.718, "RPBE": 0.679}, {"member": "Co (in place of Cu)", "note": "r²SCAN's are 2.09 Å apart. Its own record lists doubts.", "r²SCAN": 0.065, "PBEsol": 0.022, "RPBE": 0.017}, {"member": "F (in place of Cu)", "note": "r²SCAN's are 2.45 Å apart. Its own record lists doubts.", "r²SCAN": 0.592, "PBEsol": 0.53, "RPBE": 0.469}, {"member": "H (between the sites)", "note": "r²SCAN's are 2.40 Å apart.", "r²SCAN": 0.298, "PBEsol": 0.241, "RPBE": 0.236}, {"member": "Mg (in place of Cu)", "note": "r²SCAN's are 1.90 Å apart.", "r²SCAN": 0.751, "PBEsol": 0.701, "RPBE": 0.714}, {"member": "Mn (in place of Cu)", "note": "r²SCAN's are 2.01 Å apart.", "r²SCAN": 0.316, "PBEsol": 0.24, "RPBE": 0.28}, {"member": "Mo (in place of Cu)", "note": "r²SCAN's are 2.10 Å apart.", "r²SCAN": 0.22, "PBEsol": 0.23, "RPBE": 0.197}, {"member": "N (between the sites)", "note": "r²SCAN's are 2.62 Å apart.", "r²SCAN": 0.337, "PBEsol": 0.281, "RPBE": 0.257}, {"member": "Ni (in place of Cu)", "note": "r²SCAN's are 3.99 Å apart.", "r²SCAN": 0.003, "PBEsol": -0.003, "RPBE": -0.005}, {"member": "O (between the sites)", "note": "r²SCAN's are 2.48 Å apart. Its own record lists doubts.", "r²SCAN": 0.765, "PBEsol": 0.737, "RPBE": 0.631}, {"member": "P (in place of Cu)", "note": "r²SCAN's are 3.05 Å apart. Its own record lists doubts.", "r²SCAN": 0.313, "PBEsol": 0.269, "RPBE": 0.248}, {"member": "Rh (in place of Cu)", "note": "r²SCAN's are 4.02 Å apart.", "r²SCAN": 0.021, "PBEsol": 0.013, "RPBE": 0.007}, {"member": "Ru (in place of Cu)", "note": "r²SCAN's are 4.34 Å apart.", "r²SCAN": 0.036, "PBEsol": 0.029, "RPBE": 0.024}, {"member": "S (in place of Cu)", "note": "r²SCAN's are 2.91 Å apart. Its own record lists doubts.", "r²SCAN": 0.492, "PBEsol": 0.424, "RPBE": 0.388}, {"member": "Si (in place of Cu)", "note": "r²SCAN's are 3.08 Å apart.", "r²SCAN": 0.118, "PBEsol": 0.104, "RPBE": 0.099}, {"member": "Ta (in place of Cu)", "note": "r²SCAN's are 2.01 Å apart. Its own record lists doubts.", "r²SCAN": 0.582, "PBEsol": 0.58, "RPBE": 0.579}, {"member": "Ti (in place of Cu)", "note": "r²SCAN's are 1.90 Å apart.", "r²SCAN": 0.798, "PBEsol": 0.767, "RPBE": 0.793}, {"member": "W (in place of Cu)", "note": "r²SCAN's are 2.07 Å apart.", "r²SCAN": 0.165, "PBEsol": 0.202, "RPBE": 0.175}, {"member": "Zn (in place of Cu)", "note": "r²SCAN's are 2.35 Å apart.", "r²SCAN": 0.093, "PBEsol": 0.099, "RPBE": 0.104}, {"member": "Zr (in place of Cu)", "note": "r²SCAN's are 2.05 Å apart. Its own record lists doubts.", "r²SCAN": 0.987, "PBEsol": 0.946, "RPBE": 0.935}], "agreement": {"margin": 0.02, "all methods": {"on_each_member's_sign": {"agree": 21, "disagree": 0, "too_close_to_tell": 3}, "on_each_pair's_order": {"agree": 253, "disagree": 9, "too_close_to_tell": 14}}, "PBEsol against r²SCAN": {"on_each_member's_sign": {"agree": 22, "disagree": 0, "too_close_to_tell": 2}, "on_each_pair's_order": {"agree": 255, "disagree": 3, "too_close_to_tell": 18}, "mean_difference": -0.0256, "mean_absolute_difference_as_percent_of_the_mean_size": 9.6, "mean_absolute_difference_in_changes_between_members_as_percent_of_their_mean_size": 12.5}, "RPBE against r²SCAN": {"on_each_member's_sign": {"agree": 21, "disagree": 0, "too_close_to_tell": 3}, "on_each_pair's_order": {"agree": 256, "disagree": 6, "too_close_to_tell": 14}, "mean_difference": -0.0486, "mean_absolute_difference_as_percent_of_the_mean_size": 13.3, "mean_absolute_difference_in_changes_between_members_as_percent_of_their_mean_size": 16.5}}}, {"quantity": "the binding energy of the closest form calculated (r²SCAN's lowest of any within 0.15 Å of the least distance), positive where the two attract, in eV", "methods_and_checks": ["Plane-wave PAW DFT in VASP 6.6.1, at 0 K and with no zero-point energy, in one periodic supercell of the ideal crystal. The learned potential PET-MAD proposed starts, and r²SCAN relaxed them. PBEsol and RPBE are single points on those structures, scaled to each one's own volume, and might themselves prefer others. All three share r²SCAN's corrections for a denser k-mesh and for elastic images. Against five measured pairs of substitutional metals in Cu and Ag, r²SCAN's mean error is 0.03 eV (29%), and it missed our mark on their differences, so close members may be out of order. It binds six measured pairs with interstitial guests in Nb and Ta 8 to 80% too weakly, which met our mark for two interstitials, and missed it for an interstitial with a substitutional guest. Compounds haven't been checked. In three tests in Al and Cu, a larger cell moved r²SCAN's values by 0.001 to 0.08 eV (2 to 60%)."], "members": [{"member": "Ag (in place of Cu)", "note": "r²SCAN's are 2.82 Å apart.", "r²SCAN": 0.191, "PBEsol": 0.15, "RPBE": 0.142}, {"member": "Al (in place of Cu)", "note": "r²SCAN's are 1.80 Å apart.", "r²SCAN": 0.453, "PBEsol": 0.445, "RPBE": 0.49}, {"member": "B (between the sites)", "note": "r²SCAN's are 1.42 Å apart. Its own record lists doubts.", "r²SCAN": 0.991, "PBEsol": 1.094, "RPBE": 0.829}, {"member": "C (between the sites)", "note": "r²SCAN's are 2.61 Å apart.", "r²SCAN": 0.071, "PBEsol": -0.001, "RPBE": -0.022}, {"member": "Cl (in place of Cu)", "note": "r²SCAN's are 2.67 Å apart. Its own record lists doubts.", "r²SCAN": 0.825, "PBEsol": 0.718, "RPBE": 0.679}, {"member": "Co (in place of Cu)", "note": "r²SCAN's are 2.09 Å apart. Its own record lists doubts.", "r²SCAN": 0.065, "PBEsol": -0.035, "RPBE": 0.015}, {"member": "F (in place of Cu)", "note": "r²SCAN's are 2.45 Å apart. Its own record lists doubts.", "r²SCAN": 0.592, "PBEsol": 0.53, "RPBE": 0.469}, {"member": "H (between the sites)", "note": "r²SCAN's are 2.09 Å apart.", "r²SCAN": 0.114, "PBEsol": 0.029, "RPBE": 0.07}, {"member": "Mg (in place of Cu)", "note": "r²SCAN's are 1.90 Å apart.", "r²SCAN": 0.751, "PBEsol": 0.701, "RPBE": 0.714}, {"member": "Mn (in place of Cu)", "note": "r²SCAN's are 2.01 Å apart.", "r²SCAN": 0.316, "PBEsol": 0.24, "RPBE": 0.28}, {"member": "Mo (in place of Cu)", "note": "r²SCAN's are 2.10 Å apart.", "r²SCAN": 0.22, "PBEsol": 0.23, "RPBE": 0.197}, {"member": "N (between the sites)", "note": "r²SCAN's are 2.62 Å apart.", "r²SCAN": 0.337, "PBEsol": 0.281, "RPBE": 0.257}, {"member": "Ni (in place of Cu)", "note": "r²SCAN's are 2.07 Å apart.", "r²SCAN": -0.107, "PBEsol": -0.121, "RPBE": -0.12}, {"member": "O (between the sites)", "note": "r²SCAN's are 2.48 Å apart. Its own record lists doubts.", "r²SCAN": 0.765, "PBEsol": 0.737, "RPBE": 0.631}, {"member": "P (in place of Cu)", "note": "r²SCAN's are 3.05 Å apart. Its own record lists doubts.", "r²SCAN": 0.313, "PBEsol": 0.269, "RPBE": 0.248}, {"member": "Rh (in place of Cu)", "note": "r²SCAN's are 2.93 Å apart.", "r²SCAN": -0.101, "PBEsol": -0.12, "RPBE": -0.136}, {"member": "Ru (in place of Cu)", "note": "r²SCAN's are 2.26 Å apart.", "r²SCAN": -0.166, "PBEsol": -0.18, "RPBE": -0.21}, {"member": "S (in place of Cu)", "note": "r²SCAN's are 2.91 Å apart. Its own record lists doubts.", "r²SCAN": 0.492, "PBEsol": 0.424, "RPBE": 0.388}, {"member": "Si (in place of Cu)", "note": "r²SCAN's are 1.80 Å apart.", "r²SCAN": -0.105, "PBEsol": -0.037, "RPBE": 0.011}, {"member": "Ta (in place of Cu)", "note": "r²SCAN's are 2.01 Å apart. Its own record lists doubts.", "r²SCAN": 0.582, "PBEsol": 0.58, "RPBE": 0.579}, {"member": "Ti (in place of Cu)", "note": "r²SCAN's are 1.90 Å apart.", "r²SCAN": 0.798, "PBEsol": 0.767, "RPBE": 0.793}, {"member": "W (in place of Cu)", "note": "r²SCAN's are 2.07 Å apart.", "r²SCAN": 0.165, "PBEsol": 0.202, "RPBE": 0.175}, {"member": "Zn (in place of Cu)", "note": "r²SCAN's are 2.35 Å apart.", "r²SCAN": 0.093, "PBEsol": 0.099, "RPBE": 0.104}, {"member": "Zr (in place of Cu)", "note": "r²SCAN's are 2.05 Å apart. Its own record lists doubts.", "r²SCAN": 0.987, "PBEsol": 0.946, "RPBE": 0.935}], "agreement": {"margin": 0.02, "all methods": {"on_each_member's_sign": {"agree": 21, "disagree": 2, "too_close_to_tell": 1}, "on_each_pair's_order": {"agree": 256, "disagree": 12, "too_close_to_tell": 8}}, "PBEsol against r²SCAN": {"on_each_member's_sign": {"agree": 22, "disagree": 1, "too_close_to_tell": 1}, "on_each_pair's_order": {"agree": 259, "disagree": 4, "too_close_to_tell": 13}, "mean_difference": -0.0289, "mean_absolute_difference_as_percent_of_the_mean_size": 11.9, "mean_absolute_difference_in_changes_between_members_as_percent_of_their_mean_size": 13.5}, "RPBE against r²SCAN": {"on_each_member's_sign": {"agree": 21, "disagree": 1, "too_close_to_tell": 2}, "on_each_pair's_order": {"agree": 258, "disagree": 8, "too_close_to_tell": 10}, "mean_difference": -0.0468, "mean_absolute_difference_as_percent_of_the_mean_size": 15.3, "mean_absolute_difference_in_changes_between_members_as_percent_of_their_mean_size": 16.7}}}]}